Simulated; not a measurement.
{"fragment": "SiFCH3", "formula": "SiCH3F", "face": "tetragonal WSi₂(112)", "about": "Part of a network of reactions for the thermal atomic layer deposition of WSi2 on itself. The slab was cut from the crystal at rev-vdW-DF2's lattice (a = 3.226, c = 7.858 Å), and is 8.4 Å thick, with its lowest 57% of atoms held and Si outermost. In rev-vdW-DF2 it had the lowest surface energy of 19 endings of 9 low-index faces that aren't polar, each in its smallest cell, at chemical potentials midway between those of the film's equilibria with its two neighbouring solids. In rev-vdW-DF2's tests of this slab with Cl, CO and an adatom, a finer k-mesh than the energies' moved an energy of adsorption by up to 0.005 eV (0.3%), a wider cell (where the site was the same) by 0.04 eV (2.4%), and more held layers by 0.09 eV (5.5%), where the percentages are of those energies' mean size. Its outer atoms shift off their symmetric places, in patterns that lie within 0.02 eV a cell of one another. The film is taken to be this form of the crystal, though it may grow in another, or be amorphous.", "method": "Plane-wave PAW DFT. rev-vdW-DF2 made the structures and vibrations, from starts that learned potentials proposed, and r²SCAN+rVV10, optB88-vdW and RPBE are single points on those structures. optB88-vdW is close kin to rev-vdW-DF2, so their agreement shows little, and RPBE has no dispersion, so it binds large fragments too weakly. A star marks what is adsorbed. Each fragment is alone in its cell on a clean face, where a film that grows is crowded and rough. Energies are electronic, with no zero-point energy unless they say so. The slab is W24Si60, with its lowest 48 atoms held, in a cell of 1.24 nm² by 25 Å, with a dipole correction. Its k-mesh is 2×2 shifted for structures and 3×3 for energies, which are extrapolated from a Gaussian smearing of 0.2 eV. Each energy had a search for lower electronic states. rev-vdW-DF2's also tested for a magnet, and the other methods have spin only where it found one. Free molecules and solids were relaxed in rev-vdW-DF2 too, in cells and meshes of their own, and each method has one cutoff for them and the slab. Atoms count as bonded within 1.22 times the sum of their covalent radii plus 0.1 Å, and hollows of different stacking aren't told apart. Wavenumbers are with the slab held still, so by the reduced mass the stretch of a bond to one of its atoms is too low, by up to about half where that atom is much the lighter.", "search": "The learned potential PET-MAD relaxed 112 starts, which were made by docking it at random sites. It then tried 64 changes to the lowest. Another learned potential relaxed 144 more starts. DFT relaxed 5 of the proposed structures.", "known_errors": ["Against 9 binding energies of H, O and small molecules on Ru, Rh and Ir, derived from measurements, the mean absolute error was 0.33 eV (29% of the mean size) in rev-vdW-DF2, 0.49 (43%) in r²SCAN+rVV10, 0.33 (29%) in optB88-vdW and 0.29 (25%) in RPBE. In rev-vdW-DF2, all of them were too strong. RPBE's error is mostly that of NH₃ and two alkanes, which it binds too weakly or not at all. In rev-vdW-DF2, 7 differences between them of over 0.2 eV (0.61 on average) were 25% off, and 100% had the right sign. So rev-vdW-DF2 missed our pass mark (0.2 eV and 25%, with differences under 50% off and 85% right in sign). Trends between faces are barely tested. No measured case had a halogen, a precursor or a large ligand, or was on Mo or a compound.", "A random 75 early fragments were searched again, about three times as hard and from another seed. In rev-vdW-DF2 that found a state over 0.1 eV lower (3% of a mean formation energy) in 6 of them, by at most 0.8 eV. The larger ones among them had had about 50 to 65 starts on PET-MAD, where later ones have 112."], "first_starts_that_became_something_else_on_PET-MAD": {"SiCH3* + F*": 8}, "formation_energy_eV": {"reaction": "CH4(g) + SiH4(g) + HF(g) → SiFCH3* + 3 H2(g)", "rev-vdW-DF2": -1.65, "r²SCAN+rVV10": -1.79, "optB88-vdW": -1.66, "RPBE": -0.89, "range": "0.90 eV, 60% of their mean size (0.14 eV without RPBE)", "signs": "agree"}, "in_rev-vdW-DF2": {"bonded": "Si to 1 Si and 1 W", "bonds_to_the_slab_Å": {"Si5–Si(s)": [2.29], "Si5–W(s)": [2.57]}, "own_bonds_Å": {"C1–H2": 1.1, "C1–H3": 1.1, "C1–H4": 1.1, "C1–Si5": 1.87, "Si5–F6": 1.63}, "bader_charge_e": 0.15, "bader_charges_e": {"C1": -0.73, "H2": 0.02, "H3": 0.02, "H4": 0.03, "Si5": 1.67, "F6": -0.87}, "work_function_eV": {"clean": 4.63, "with_it": 4.61}, "d_band_centre_of_the_bonded_atoms_when_clean_eV": -0.31, "largest_move_of_a_slab_atom_Å": 0.26, "wavenumbers_cm-1": "51 112 117 163 179 187 261 324 687 747 754 806 1227 1390 1397 2931 3007 3022", "poses_and_their_eV_above_it_on_the_structures_mesh": [["Si to 1 Si and 1 W", 0.0], ["Si to 2 Si", 0.12], ["Si to 2 Si", 0.21]], "structure_Å": "C1 0.00 0.00 2.54; H2 0.61 0.87 2.82; H3 -0.92 0.36 2.06; H4 -0.26 -0.55 3.45; Si5 0.96 -1.10 1.37; F6 2.17 -1.72 2.27; W(s) 1.37 -0.75 -1.14; Si(s) -0.16 -2.67 0.14"}, "run_times": ["a search for a fragment's poses with the learned potential PET-MAD (90 atoms): 477 s on 16 vCPUs (AMD EPYC).", "relaxations with a learned potential, and not DFT (90 atoms): 32 s on one shared H100.", "rev-vdW-DF2 relaxation of a slab, 6 runs (84 to 90 atoms): 26 to 177 s each on 16 vCPUs (AMD EPYC).", "rev-vdW-DF2 single point on a slab, with a search for lower electronic states, 3 runs (84 to 90 atoms): 16 to 354 s each on 16 vCPUs (AMD EPYC).", "r²SCAN+rVV10 single point on a slab, with a search for lower electronic states, 2 runs (84 to 90 atoms): 82 to 151 s each on 16 vCPUs (AMD EPYC).", "optB88-vdW single point on a slab, with a search for lower electronic states, 2 runs (84 to 90 atoms): 29 to 97 s each on 16 vCPUs (AMD EPYC).", "RPBE single point on a slab, with a search for lower electronic states, 2 runs (84 to 90 atoms): 19 to 44 s each on 16 vCPUs (AMD EPYC).", "rev-vdW-DF2 force constants of an adsorbate by finite differences in the DFT code (90 atoms): 632 s on 16 vCPUs (AMD EPYC)."]}